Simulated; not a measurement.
{"formula": "Sc2Hf2Ag", "space_group": "I4/mmm", "property": "optical response and colour of a metal", "method": {"name": "r²SCAN", "program": "dft", "known_error": "In our tests on 21 metals, its reflectance near 633 nm missed the measured one by 4 percentage points in the median, but by 19 to 28 in copper, TiN and AuAl₂, and in an earlier test by 38 in VN."}, "notes": ["The spectrum is that of independent particles, without local fields or spin–orbit coupling. The free electrons' damping isn't calculated, but taken as 0.1 eV. The transitions between bands are smeared by 0.1 eV, and their lifetimes, which would smooth peaks and dips, are left out.", "A reflectance is a flat surface's at normal incidence, and the colour is that of its mirror reflection in daylight. They and ε are means over polarisations. The film is free-standing and has that mean ε, and the sunlight is AM1.5G. The sphere is far smaller than the wavelength, and a value for a range is a mean over photon energy.", "r²SCAN puts the filled d bands of Ag too high, so any transitions from them begin too low, in a true metal by some tenths of an eV. These are the figures of the magnetic order that is given, and can change much with that order. The plasma energy and colour can be far off if the moments are false.", "The lowest plasmon is taken as the first energy at which ε₁ rises through zero with an ε₂ under 2, or under 5 if that zero is sharp. The strongest peak of energy loss can lie far higher."], "caution": "The crystal's structure or ground state is in some doubt; see the notes after the results.", "values": {"unscreened_plasma_energy_of_free_electrons_eV": 3.3, "least_unscreened_plasma_energy_over_polarisations_eV": 2.7, "polarisation_of_plasmon_and_onset": "across c", "lowest_plasmon_eV": 7.66, "interband_onset_eV": null, "reflectance_percent": {"450 nm": 43, "550 nm": 55, "633 nm": 60, "650 nm": 60}, "permittivity_at_633_nm": {"ε1": -6.6, "ε2": 16}, "interband_ε2": {"0.5 eV": 74, "0.75 eV": 56, "1 eV": 36, "1.25 eV": 30, "1.5 eV": 25, "2 eV": 15, "3 eV": 9.3, "5 eV": 5.4}, "plasmonic_quality_−ε1/ε2_at_633_nm": 0.42, "colour_CIELAB": {"L*": 79, "a*": 1, "b*": 12, "C*": 12}, "sunlight_absorbed_by_an_opaque_piece_percent": 40, "daylight_through_a_10_nm_film_percent": 35, "width_of_hyperbolic_range_eV": 0.0, "absorption_of_a_small_sphere_in_water_um2_per_um3": {"400 to 700 nm": 23, "700 to 1350 nm": 5.3}, "mean_interband_ε2_from_800_to_2500_nm": 43}, "structure": {"cell": {"a": 3.201, "c": 21.323}, "sites": [["Sc", "4e", 0, 0, 0.4094], ["Hf", "4e", 0, 0, 0.2], ["Ag", "2a", 0, 0, 0]], "relaxed_in": "r²SCAN", "starting_structure": "a calculated one from the Alexandria database"}, "ground_state": {"method": "r²SCAN", "program": "dft", "energy_above_hull_meV_per_atom": 54, "magnetic_order": "ferromagnetic", "kind_of_order_is_decided_in_this_method": false}, "notes_on_the_results": {"notes": ["The free electrons' plasma energy is 3.30 eV (3.6 across c and 2.7 along c). The plasmon is given for light polarised across c, where the crystal conducts best. That polarisation's ε₁ first rises through zero at 3.21 eV, but with an ε₂ of 9.6 that is too damped to count as a plasmon. The lowest zero that is sharp, or has little loss, is the plasmon at 7.66 eV. By axis, the lowest plasmons are: 7.66 eV (a zero at 3.21 eV is too damped) across c and none under 8 eV (a zero at 0.37 eV is too damped) along c.", "For light polarised across c, the ε₂ of the transitions between bands is already over 1 at 0.3 eV, the lowest energy that is looked at, so no onset is given. A clear window, in which it stays under 1 just above the plasmon, is looked for only where the plasmon lies under 5 eV.", "At 633 nm, depending on the polarisation, it reflects 57% across c and 64% along c, a contrast of 7 points.", "The absorption of a small sphere of it in water has no strong, clear peak between 0.5 and 5 eV, but rises to 84 μm² per μm³ by 5 eV. The sphere's plasmon needs ε₁ near −3.5 and a small ε₂.", "From 5.31 eV to 6.39 eV, ε₁ is negative for one polarisation and positive for another, and that is the widest of several such stretches. But to count as hyperbolic it has to be larger in size than ε₂ in both, and no such range is 0.05 eV wide. Within that stretch it comes nearest at 6.16 eV, where ε is −1.8 + 5.6i across c and 1.6 + 6.3i along c.", "The remaining notes are on the crystal's structure and ground state.", "The magnetic order is undecided, since the lowest states are too close to rank with confidence. DFT often gives a metal weak moments that the real one lacks, so this one's may not be real."]}, "run_times": {"this_property": ["r²SCAN single point with independent-particle optics (5 atoms, 1,024 k-points, 512-point k-mesh for the optics, 100 bands, k·p interpolation between the k-points, spin-polarised): 3.5 min on 4 vCPUs (Intel Xeon)."]}}